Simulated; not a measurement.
{"formula": "Mn2ZnAs2", "space_group": "R-3m", "property": "relaxed structure and ground state", "method": {"name": "revPBE", "program": "dft", "in_general": "The crystal is relaxed with density functional theory in a plane-wave PAW code, using revPBE, a GGA functional, with spin. DFT starts from a learned potential's guess (PET-MAD or PET-OMat) where that lies near the starting structure, and from the starting structure too where the guess goes far. A few collinear magnetic orders are tried wherever a moment survives, and the relaxation keeps the starting symmetry unless such an order lowers it. All this is at 0 K, for perfectly ordered crystals, without zero-point energy, spin–orbit coupling, a Hubbard U or long-range dispersion forces.", "caveats": ["This follows a structure of 1991, with all the Zn in octahedra. The real crystal may have Zn and Mn mixed."]}, "values": {"volume_Å3_per_atom": 18.74, "density_g_per_cm3": 5.76, "formation_energy_eV_per_atom": -0.099, "band_gap_eV": 0.0, "magnetic_order": "antiferromagnetic", "net_spin_moment_μB_per_formula_unit": 0.0, "largest_atomic_spin_moment_μB": 3.08}, "structure": {"cell": {"a": 4.033, "c": 19.957}, "sites": [["Mn", "6c", 0, 0, 0.1305], ["Zn", "3a", 0, 0, 0], ["As", "6c", 0, 0, 0.2516]], "relaxed_in": "revPBE", "starting_structure": "a calculated one from the Materials Project", "before_relaxation": {"space_group": "P-3m1", "cell": {"a": 3.958, "c": 6.418}, "sites": [["Mn", "2d", "1/3", "2/3", 0.3775], ["Zn", "1a", 0, 0, 0], ["As", "2d", "1/3", "2/3", 0.7563]]}}, "notes_on_the_results": {"notes": ["Relaxed Mn₂ZnAs₂: space group R-3m, 5 atoms in the primitive cell, 18.74 Å³ per atom, 5.76 g/cm³", "The crystal began in space group P-3m1 with 5 atoms in the primitive cell, and lost some of that symmetry.", "Neighbours: Mn has 4 As (1 at 2.42 and 3 at 2.52 Å), 1 Zn at 2.61 Å and 3 Mn at 2.74 Å [MnAs₄ tetrahedron, angles 106 to 113°]. Zn has 2 Mn at 2.61 Å and 6 As at 2.84 Å. As has 4 Mn (1 at 2.42 and 3 at 2.52 Å) and 3 Zn at 2.84 Å.", "DFT ends in this structure from a learned potential's guess, which lay near the starting structure.", "Formation energy: −0.099 eV per atom, from α-Mn (space group I-43m, taken as ferrimagnetic, unlike the real metal), hcp Zn (space group P6_3/mmc) and grey As (space group R-3m).", "Magnetism: antiferromagnetic, with no net moment. Spins are opposed in all of the Mn–Mn pairs at 2.74 Å. The spins form alternating (012) layers, 1.7 Å apart. The moments within atomic spheres, whose radii are about 0.4 of each atom's shortest bond and so grow with it, are Mn ±3.08 μB.", "No state is clearly lower than this one, of those found from 24 collinear starts. On one structure from earlier in the search, far from the final one, rougher runs with fewer k-points give the states these energies in meV per Mn, by the share of Mn–Mn pairs that are opposed: 2/3 at 2.81 Å, none at 4.89 Å and 1/3 at 6.02 Å, −261; 2/3 at 2.81 Å, none at 4.89 Å and 2/3 at 6.02 Å, −255; this order (all at 2.81 Å, all at 4.89 Å and all at 6.02 Å), −244; 2/3 at 2.81 Å, 1/3 at 4.89 Å and 2/3 at 6.02 Å, −222; parallel, 0. With the full k-points, this state lies 216 meV per Mn below parallel spins. The order that is lowest in the list ends 197 meV per Mn above this one. The list leaves out further states, from −212 up.", "Parallel spins gain 271 meV per Mn by a distortion that changes the crystal's symmetry, to which an opposed order led, and the comparison allows for that.", "Band gap (revPBE): none, so it is a metal. The density of states at the Fermi level, averaged over about 0.1 eV, is 0.59 per eV per atom."]}, "run_times": {"this_calculation": ["The learned potential PET-OMat, first guess at the structure, which DFT may not use (5 atoms): 8 s on 4 vCPUs (AMD EPYC).", "revPBE single point, 23 runs (spin-polarised): from 4 s (5 atoms, 144 k-points) to 26 s (5 atoms, 324 k-points, light settings) on 4 vCPUs, summing to 4.8 min.", "revPBE single point, 18 runs (spin-polarised): from 5 s (10 atoms, 288 k-points, light settings) to 53 s (20 atoms, 288 k-points) on 16 vCPUs, summing to 6.7 min.", "revPBE relaxation, 2 runs (5 atoms, 450 k-points, spin-polarised): 28 s (9 steps) and 29 s (6 steps) on 4 vCPUs (Intel Xeon).", "revPBE relaxation, 14 runs (spin-polarised): from 8 s (10 atoms, 108 k-points, 2 steps) to 2.4 min (20 atoms, 120 k-points, 8 steps) on 16 vCPUs, summing to 11 min.", "revPBE single point with band energies (5 atoms, 864 k-points, bands at 213 k-points, spin-polarised): 43 s on 4 vCPUs (Intel Xeon).", "Together these used 5.1 vCPU-hours."]}}